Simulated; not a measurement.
{"formula": "Sc2RhGa", "space_group": "P4/mmm", "property": "orbital make-up of the electronic states", "method": {"name": "r²SCAN, with Löwdin's projections of the states", "program": "our DFT code", "known_error": "In our tests on 61 crystals, our DFT code and VASP agreed within 0.05 eV on a centre and 1 point on a share nine times in ten, but another choice of orbitals often changes a share by 10 to 60% of itself, and typically moves a centre by 0.1 eV, or by 0.3 for an early metal's d and 0.7 for a metal's p."}, "notes": ["Our DFT code projects the states on free atoms' orbitals, made orthogonal by Löwdin's method, and our own script averages over energy, so counts and shares are approximate.", "A shell's centre is the mean energy of the middle 80% of its filled states, over all its element's atoms, and its marks are the means around their 10% and 90% points. Its count includes its share of the bonds, so a formally empty shell has one too.", "Energies are from the Fermi level, and states are counted down to −12 eV, or −17 for Sc 3d, Ga 4s and Ga 4p. A shell may have gaps between its marks, so its centre is a mean and needn't be a level. Weight in a distant band can pull a mark far out, and the centre too.", "Densities of states are of both spins, and are converged to about 5%, except beside narrow peaks and in dips. Those at the Fermi level are averaged over about 0.1 eV, so beside a steep edge they take in its tail.", "The rest of the states lies in shells that aren't named, such as most elements' outer s, or in no orbital, as between the atoms. Most metals' empty p shells aren't projected on, so their neighbours' counts and shares take in part of that weight.", "The d shell of Sc is wide enough to take in part of the neighbours' states, so its weight in the filled states and at the Fermi level can be too high."], "values": {"filled_shells": {"Sc 3d": {"electrons_per_atom": 1.8, "centre_eV": -2.29, "lower_mark_eV": -4.8, "upper_mark_eV": -0.4}, "Rh 4d": {"electrons_per_atom": 8.4, "centre_eV": -2.91, "lower_mark_eV": -3.9, "upper_mark_eV": -1.8}, "Ga 4s": {"electrons_per_atom": 1.2, "centre_eV": -6.62, "lower_mark_eV": -8.4, "upper_mark_eV": -3.1}, "Ga 4p": {"electrons_per_atom": 2.5, "centre_eV": -2.53, "lower_mark_eV": -5.7, "upper_mark_eV": -0.7}}, "states_at_the_fermi_level_per_eV_per_atom": 0.53, "mean_states_per_eV_per_atom_in_ranges_from_the_fermi_level": {"−1.5 to 0 eV": 0.5, "−0.3 to 0 eV": 0.5, "0 to 0.3 eV": 0.52, "0 to 1.5 eV": 0.86}, "shares_at_the_fermi_level_percent": {"Sc 3d": 48, "Rh 4d": 26, "Ga 4p": 13, "Ga 4s": 2, "the rest": 10}, "states_at_the_fermi_level_per_eV_per_atom_of_its_element": {"Sc 3d": 0.51, "Rh 4d": 0.55, "Ga 4s": 0.043, "Ga 4p": 0.28}}, "structure": {"cell": {"a": 3.277, "c": 6.579}, "sites": [["Sc", "2g", 0, 0, 0.238], ["Rh", "1c", 0.5, 0.5, 0], ["Ga", "1d", 0.5, 0.5, 0.5]], "relaxed_in": "r²SCAN", "starting_structure": "a calculated one, made by putting other elements into a structure from the Materials Project or the Crystallography Open Database and relaxing it with the learned potential PET-OMat"}, "ground_state": {"method": "r²SCAN", "program": "our DFT code", "energy_above_hull_meV_per_atom": 24, "magnetic_order": "none"}, "notes_on_the_results": {"notes": ["Within 1.5 eV of the Fermi level the density of states, per eV and atom and averaged over about 0.1 eV, is highest (1.48) at +1.30 eV. Within 1.5 eV of the Fermi level it is lowest (0.39) at −0.60 eV."]}, "run_times": {"this_property": ["Our DFT code, r²SCAN single point with density of states (4 atoms, 726 k-points, 4,000-point k-mesh for the density of states): 20 s on 4 vCPUs (AMD EPYC)."]}}